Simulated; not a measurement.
{"formula": "Si", "space_group": "Fd-3m", "property": "relaxed structure and ground state", "method": {"name": "revPBE+D3", "program": "dft", "in_general": "The crystal is relaxed with density functional theory in a plane-wave PAW code, using revPBE+D3, with spin. That is revPBE, a GGA functional, with the D3(BJ) correction for dispersion forces. DFT starts from a learned potential's guess (PET-MAD or PET-OMat) where that lies near the starting structure, and from the starting structure too where the guess goes far. A few collinear magnetic orders are tried wherever a moment survives, and the relaxation keeps the starting symmetry unless such an order lowers it. All this is at 0 K, for perfectly ordered crystals, without zero-point energy, spin–orbit coupling or a Hubbard U."}, "caution": "Some of these results are doubtful; see the notes after them.", "structure": {"origin_choice": 2, "cell": {"a": 5.394}, "sites": [["Si", "8a", 0.125, 0.125, 0.125]], "relaxed_in": "revPBE+D3", "starting_structure": "a measured one from the Crystallography Open Database", "before_relaxation": {"space_group": "Fd-3m", "origin_choice": 2, "cell": {"a": 5.431}, "sites": [["Si", "8a", 0.125, 0.125, 0.125]]}}, "values": {"volume_Å3_per_atom": 19.62, "density_g_per_cm3": 2.38, "formation_energy_eV_per_atom": 0.0, "band_gap_eV": 0.57, "least_direct_gap_eV": 2.57, "magnetic_order": "none"}, "measured": ["Measured at an unlisted temperature: a = 5.431 Å (Nyman et al., Journal of the American Chemical Society, 2009; COD 4104917). The relaxed volume is 2.0% smaller."], "notes_on_the_results": {"notes": ["Relaxed Si: space group Fd-3m, 2 atoms in the primitive cell, 19.62 Å³ per atom, 2.38 g/cm³", "Neighbours: Si has 4 Si at 2.34 Å [tetrahedron].", "Formation energy: 0.000 eV per atom, from Si (space group Fd-3m).", "D3's coefficients for Si aren't steady in this crystal. As its lengths go from 85% to 102%, their change moves D3's energy by 9.0 meV per atom, by the program s-dftd3. In our tests of HSE06+D3, crystals in which it moved by over 8 meV per atom typically came out 2% larger in volume than in r²SCAN+rVV10, and others 3% smaller. So this cell and its energy may be false.", "Magnetism: no moments survive from a start with parallel spins.", "Band gap (revPBE+D3): 0.57 eV, indirect, from Γ to a point near k = (0.86, 0, 0). The least direct gap is 2.57 eV, at Γ. Here k is in the reciprocal axes of the conventional cell."], "on_the_method": {"caveats": ["D3's coefficients for Si aren't steady in this crystal. As its lengths go from 85% to 102%, their change moves D3's energy by 9.0 meV per atom, by the program s-dftd3. In our tests of HSE06+D3, crystals in which it moved by over 8 meV per atom typically came out 2% larger in volume than in r²SCAN+rVV10, and others 3% smaller. So this cell and its energy may be false.", "D3's coefficients change steeply with this crystal's size, which may have given it a false cell, energy, modulus or magnetic order."]}}, "run_times": {"this_calculation": ["revPBE+D3 single point, 2 runs (2 atoms): 1 s (6×6×6 k-mesh, spin-polarised) and 1 s (1,024 k-points) on 4 vCPUs (Intel Xeon).", "revPBE+D3 relaxation (2 atoms, 432 k-points, 5 steps): 5 s on 4 vCPUs (Intel Xeon).", "revPBE+D3 single point with band energies, 2 runs (2 atoms, 8×8×8 k-mesh): 2 s (bands at 109 k-points) and 2 s (bands at 8 k-points) on 4 vCPUs (Intel Xeon).", "s-dftd3, D3 dispersion energies at several volumes (2 atoms): 1 s on 4 vCPUs (AMD EPYC).", "Together these used 48 vCPU-seconds."]}}